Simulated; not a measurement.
{"formula": "NdSb", "space_group": "Fm-3m", "property": "Mössbauer parameters", "of": {"nucleus": "121Sb"}, "method": {"name": "r²SCAN+rVV10", "program": "our DFT code", "known_error": "In our tests its isomer shifts missed 16 measured ones by 0.5 mm/s on average, and its quadrupole couplings missed 83 measured ones of various elements, three of them Sb's, by 10% in the median."}, "notes": ["The parameters are for atoms at rest. Velocities are for the γ ray of 37.13 keV.", "The isomer shift is against InSb, from the density at the nucleus by a straight line that is fitted to the measured shifts of 16 sites. In our tests that line put InSb itself at +0.47 mm/s, and not at zero. How well it ranks similar crystals hasn't been tested. Any hyperfine field from the 4f moments of Nd is left out.", "The values leave out spin–orbit coupling.", "The remaining notes are on the crystal's structure and ground state.", "Nd is calculated as trivalent, with its 4f electrons held in the core, so their moment and levels are left out. Its PAW file is pslibrary's, regenerated with an added f projector that was set by agreement with VASP.", "The ground state's values with spin–orbit coupling are our DFT code's without it, plus the changes that VASP finds in r²SCAN, since our DFT code can't add it with our PAW files that hold 4f electrons in the core."], "values": {"sites": {"Sb": {"isomer_shift_mm_per_s": 1.15, "quadrupole_coupling_mm_per_s": 0}}}, "structure": {"cell": {"a": 6.37}, "sites": [["Nd", "4a", 0, 0, 0], ["Sb", "4b", 0.5, 0.5, 0.5]], "relaxed_in": "r²SCAN+rVV10", "starting_structure": "a measured one from the Crystallography Open Database"}, "ground_state": {"method": "r²SCAN+rVV10", "program": "our DFT code", "energy_above_hull_meV_per_atom": 0, "magnetic_order_without_4f_moments": "none"}, "notes_on_the_results": {"notes": ["By Löwdin's projections, Sb's valence shell holds 1.55 s and 3.93 p electrons. These counts move charge from anions to cations, so they compare only between sites with like neighbours, and to about 0.03 electron. In a few test crystals an s electron was worth about −19 mm/s of shift, and a p electron +1."]}, "run_times": {"this_property": ["Our DFT code, r²SCAN+rVV10 single point with electric field gradients, 2 runs (2 atoms): 7 s (18×18×18 k-mesh) and 13 s (25×25×25 k-mesh) on 4 vCPUs (AMD EPYC).", "Our DFT code, r²SCAN+rVV10 single point (2 atoms, 15×15×15 k-mesh): 6 s on 4 vCPUs (AMD EPYC).", "Together these used 1.7 vCPU-minutes."]}}